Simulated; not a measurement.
{"formula": "AgIn2", "space_group": "I4/mcm", "property": "surface energy and work function", "of": {"face": "(1 1 0)", "terminations": ["In, with 2 Ag at 0.93 Å beneath it as cut", "2 In, with In at 1.51 Å beneath it as cut"]}, "method": {"name": "r²SCAN on a slab", "program": "dft", "known_error": "In our r²SCAN tests, work functions were 0.2 eV too low on average and up to 0.7 (37 faces of 16 crystals), and five elements' mean surface energies within 21% of measurement; compounds' are untested."}, "notes": ["The surface stress is rough: in our test on one face of a metal, it went from 0.8 to 1.9 N/m with the mesh and the thickness.", "The cut breaks 18.1 In–In (3.02 to 3.54 Å) and 14.5 Ag–In (2.97 Å) bonds per nm², for the two new faces together.", "The slab's two sides differ, so its energy and stress are their means, and any pair of numbers is in the order of the terminations.", "The slab is bare and stoichiometric. A learned potential (PET-OMat) chose its cut and starting positions, from which r²SCAN relaxed it, with its middle held. A reconstruction may have been missed, and no other thickness was tried.", "The remaining notes are on the crystal's structure and ground state.", "A real form can lie above another if it is made at high pressure or temperature. DFT can also misrank two forms, as r²SCAN puts rutile above anatase, and hcp Co above bcc."], "caution": "Some of these results are doubtful; see the notes after them.", "structure": {"cell": {"a": 6.896, "c": 5.656}, "sites": [["Ag", "4a", 0, 0, 0.25], ["In", "8h", 0.1548, 0.6548, 0]], "relaxed_in": "r²SCAN", "starting_structure": "a measured one from the Crystallography Open Database", "slab": {"atoms": 18, "thickness_A": 14.6, "surface_cell": {"a": 5.64, "b": 5.64, "gamma": 119.8}}}, "values": {"mean_surface_energy_J_per_m2": 0.55, "work_function_eV": [4.11, 4.16], "mean_tensile_surface_stress_averaged_over_directions_N_per_m": 0.8, "outer_atoms_move_out_from_slab_middle_A": [{"In": -0.26}, {"In": 0.09}]}, "ground_state": {"method": "r²SCAN", "program": "dft", "energy_above_hull_meV_per_atom": 19, "magnetic_order": "none"}, "notes_on_the_results": {"notes": ["The final run, on a finer mesh than the relaxation's, leaves forces of up to 0.10 eV/Å, so the moves are rough.", "Another cut of this face gives 0.57 J/m².", "The remaining notes are on the crystal's structure and ground state.", "The crystal lies 19 meV per atom above another structure of this formula, one built by analogy with a form of AuIn₂, in space group Fm-3m."]}, "run_times": {"this_property": ["The learned potential PET-OMat, screening and relaxations of candidate slabs, 3 runs (at most 112 atoms): from 35 s (1 face) to 3.9 min (13 faces) on 16 vCPUs, summing to 5.2 min.", "r²SCAN relaxation in a fixed cell, 4 runs (cell with vacuum): from 52 s (18 atoms, 49 k-points, 3 steps) to 9.2 min (36 atoms, 28 k-points, 11 steps) on 16 vCPUs (AMD EPYC), summing to 15 min.", "r²SCAN single point, 5 runs: from 39 s (12 atoms, 840 k-points) to 4.0 min (36 atoms, 60 k-points, cell with vacuum) on 16 vCPUs (AMD EPYC), summing to 7.2 min.", "r²SCAN single point, 3 runs (6 atoms): from 70 s (1,400 k-points) to 2.0 min (1,520 k-points) on 4 vCPUs (AMD EPYC), summing to 4.4 min.", "Together these used 7.5 vCPU-hours.", "These runs were for 4 cuts of its faces together."]}}